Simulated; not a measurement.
{"formula": "Sr7Y6SeF30", "space_group": "R-3", "property": "band gap", "method": {"name": "HSE06, without phonons or spin–orbit coupling, but for the values that name the coupling", "program": "dft"}, "notes": ["Coordinates of k are in the reciprocal axes of the conventional cell."], "structure": {"cell": {"a": 14.469, "c": 9.849}, "sites": [["Sr", "3a", 0, 0, 0], ["Sr", "18f", 0.0108, 0.4353, 0.6722], ["Y", "18f", 0.0521, 0.8668, 0.3246], ["Se", "3b", 0, 0, 0.5], ["F", "18f", 0.0235, 0.4424, 0.9245], ["F", "18f", 0.0282, 0.4257, 0.422], ["F", "18f", 0.0394, 0.8996, 0.7528], ["F", "18f", 0.0511, 0.8651, 0.087], ["F", "18f", 0.0579, 0.2319, 0.5038]], "relaxed_in": "r²SCAN", "starting_structure": "a guess, made by putting other elements into another crystal's structure, and relaxing or resizing it with learned potentials"}, "values": {"band_gap_eV": 6.44, "gap_type": "direct", "valence_top_at": "zone-boundary point k = (0.5, 0, 0.5)", "conduction_bottom_at": "zone-boundary point k = (0.5, 0, 0.5)", "least_direct_gap_eV": 6.44, "band_gap_with_spin_orbit_eV": 6.35}, "ground_state": {"method": "r²SCAN", "program": "dft", "energy_above_hull_meV_per_atom": 0, "band_gap_eV": 5.58, "magnetic_order": "none"}, "notes_on_the_results": {"notes": ["The gap with spin–orbit coupling is HSE06's, less the 0.09 eV that the coupling takes from the gap in r²SCAN on this structure.", "The remaining notes are on the crystal's structure and ground state.", "The crystal's relaxation began in space group R3 with 44 atoms in the primitive cell, and ended within 0.03 Å of the higher symmetry of space group R-3."], "on_the_method": {"known_error": "In our tests on 19 halides to which it gave over 6 eV, HSE06 was 2 eV narrower than the measured gap on average."}}, "run_times": {"this_property": ["HSE06 single point with band energies (44 atoms, 3×3×3 k-mesh, bands at 3 k-points): 84 s on 32 vCPUs (AMD EPYC).", "r²SCAN+SOC single point with band energies (44 atoms, 3×3×3 k-mesh, with a search for the band edges over many further k-points): 48 s on 16 vCPUs (AMD EPYC).", "Together these used 58 vCPU-minutes.", "Of these, the runs added for a study of the band edges with spin–orbit coupling (methods run: r²SCAN+SOC) used 13 vCPU-minutes.", "A calculation may also rest on runs that weren't added for it."]}}